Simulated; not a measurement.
{"formula": "TiNbC", "space_group": "P3m1", "property": "relaxed structure and formation energy", "method": {"name": "r²SCAN", "program": "dft", "known_error": "On alloys and other crystals with few anions or none in our tests, it missed measured formation enthalpies by 0.05 eV per atom and volumes by 1.5% on average. Its competing phases and elements may have used any of our builds. Put on one zero, their energies agreed within 0.13 meV per atom in nine of ten, but about one magnetic run in fifty ended in another state."}, "notes": ["A learned potential took the relaxation's first steps, and DFT finished it. No distortion of lower symmetry was looked for, except any that an order of spins or orbitals brings, so the crystal may be unstable against one.", "The hull is built from a list of measured and predicted phases of these elements, in the same method. Most of those were relaxed by a learned potential and then loosely by DFT, which in a few left the potential's cell as it was.", "In our tests the cohesive energies of 22 transition metals missed by 0.4 eV per atom on average, and a compound carries its elements' errors in proportion.", "The states at the Fermi level are averaged over about 0.1 eV.", "The formation energy is relative to ω-Ti (lower in r²SCAN than its usual form), bcc Nb and graphite.", "Our list of phases has no other structure of this formula, so none was compared."], "caution": "Some of these results are doubtful; see the notes after them.", "structure": {"cell": {"a": 3.086, "c": 4.945}, "sites": [["Ti", "1a", 0, 0, 0], ["Nb", "1b", "1/3", "2/3", 0.4928], ["C", "1c", "2/3", "1/3", 0.2359]], "relaxed_in": "r²SCAN", "before_relaxation": {"source": "a calculated one from the Alexandria database", "space_group": "P3m1", "cell": {"a": 3.093, "c": 4.95}, "sites": [["Ti", "1a", 0, 0, 0], ["Nb", "1b", "1/3", "2/3", 0.4966], ["C", "1c", "2/3", "1/3", 0.2375]]}}, "values": {"formation_energy_eV_per_atom": -0.631, "energy_above_hull_meV_per_atom": 69, "cohesive_energy_eV_per_atom": 6.87, "band_gap_eV": 0.0, "states_at_fermi_level_per_eV_per_atom": 0.56, "unenhanced_sommerfeld_coefficient_mJ_per_K2_per_mol_of_atoms": 1.31, "density_g_per_cm3": 6.22, "volume_Å3_per_atom": 13.59, "magnetic_order": "ferromagnetic", "kind_of_order_is_decided_in_this_method": false, "net_moment_μB_per_formula_unit": 0.68, "dimensions_of_bonding": 3, "is_polar": true, "nearest_neighbours_Å": {"Ti–C": 2.13, "Nb–C": 2.19}, "neighbours": {"Ti": "3 C at 2.13 Å, 6 Nb (3 at 3.02 and 3 at 3.08 Å) and 6 Ti at 3.09 Å", "Nb": "3 C at 2.19 Å, 6 Ti (3 at 3.02 and 3 at 3.08 Å) and 6 Nb at 3.09 Å", "C": "3 Ti at 2.13 Å and 3 Nb at 2.19 Å [CTi₃Nb₃ octahedron]"}, "lowest_mixture_of_other_formulas": [{"formula": "Ti6C5", "space_group": "C2/m", "share_of_atoms": 0.611, "formation_energy_eV_per_atom": -0.984, "structure_is_from": "Alexandria"}, {"formula": "Nb", "share_of_atoms": 0.222}, {"formula": "Nb2C", "space_group": "Pnma", "share_of_atoms": 0.167, "formation_energy_eV_per_atom": -0.591, "structure_is_from": "the Materials Project"}], "energy_above_that_mixture_meV_per_atom": 69}, "notes_on_the_results": {"notes": ["Through its 3 C, Ti shares edges with 3 Nb, and corners with 6 Ti (Ti–C–Ti 93°) and 3 Nb. Through its 3 C, Nb shares edges with 3 Ti, and corners with 3 Ti and 6 Nb (Nb–C–Nb 90°).", "The magnetic order is undecided, since a rougher run with opposed spins, which are slight within the atomic spheres, ended near or below parallel spins and wasn't followed up. DFT often gives a metal weak moments that the real one lacks, so this one's may not be real."]}, "run_times": {"relaxation_and_ground_state": ["The learned potential PET-MAD, first guess at the structure, which DFT may not use (3 atoms): 11 s on 4 vCPUs (Intel Xeon).", "r²SCAN single point, 5 runs: from 6 s (3 atoms, 1,352 k-points, light settings) to 17 s (6 atoms, 676 k-points, spin-polarised, light settings) on 4 vCPUs (AMD EPYC), summing to 50 s.", "r²SCAN single point, 2 runs (6 atoms, 768 k-points, spin-polarised, light settings): 16 to 17 s each on 16 vCPUs (AMD EPYC).", "r²SCAN relaxation, 2 runs (3 atoms, 1,125 k-points, 6 steps): 11 s and 21 s (spin-polarised) on 4 vCPUs (AMD EPYC).", "r²SCAN relaxation, 2 runs (3 atoms, 6,561 k-points, 5 steps): 15 s and 27 s (spin-polarised) on 16 vCPUs (AMD EPYC).", "r²SCAN single point with band energies (3 atoms, 6,561 k-points, bands at 540 k-points, spin-polarised): 17 s on 16 vCPUs (AMD EPYC).", "Together these used 31 vCPU-minutes."]}}